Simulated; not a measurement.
{"formula": "C9H11FN2O3", "space_group": "P-1", "property": "spin–orbit splittings at the band edges", "method": {"name": "r²SCAN with spin–orbit coupling", "program": "dft", "known_error": "In our tests on 11 semiconductors with no atom heavier than tellurium, r²SCAN's split-off energies were typically 5% under the measured ones (in Carrier and Wei, arXiv:cond-mat/0403409), while its gaps are usually too narrow, and its spin splittings have had only one test against measurement (Sakano et al., arXiv:1205.3005)."}, "notes": ["The bands, and so the gap, were made self-consistent with spin–orbit coupling, with no atom moved.", "The crystal has an inversion, which with time reversal keeps every level twofold, so no band's spins are split.", "Coordinates of k are in the reciprocal axes of the conventional cell.", "The remaining notes are on the crystal's structure and ground state.", "In a crystal of molecules, the gap in r²SCAN+rVV10 was typically 35 to 45% narrower than by G₀W₀ in our tests."], "structure": {"cell": {"a": 5.356, "b": 9.245, "c": 9.813, "alpha": 102.57, "beta": 99.07, "gamma": 105.8}, "sites": [["C", "2i", 0.0461, 0.428, 0.1858], ["C", "2i", 0.1473, 0.3438, 0.671], ["C", "2i", 0.1681, 0.5106, 0.3212], ["C", "2i", 0.171, 0.844, 0.6216], ["C", "2i", 0.1808, 0.5449, 0.8923], ["C", "2i", 0.2287, 0.7047, 0.5405], ["C", "2i", 0.2716, 0.0324, 0.864], ["C", "2i", 0.3832, 0.9334, 0.76], ["C", "2i", 0.3712, 0.9641, 0.2735], ["H", "2i", -0.0273, 0.8011, 0.6426], ["H", "2i", 0.1014, 0.9606, 0.8934], ["H", "2i", 0.148, 0.9206, 0.5531], ["H", "2i", 0.2066, 0.1156, 0.8156], ["H", "2i", 0.2194, 0.8989, 0.1751], ["H", "2i", 0.3402, 0.4929, 0.3803], ["H", "2i", 0.285, 0.0333, 0.346], ["H", "2i", 0.4175, 0.4055, 0.8636], ["H", "2i", 0.4246, 0.0996, 0.9612], ["H", "2i", 0.4278, 0.8795, 0.3238], ["H", "2i", 0.4408, 0.8483, 0.8092], ["O", "2i", 0.2442, 0.2515, 0.6103], ["O", "2i", 0.296, 0.6147, 0.0174], ["O", "2i", 0.3933, 0.6517, 0.5908], ["N", "2i", 0.0799, 0.6257, 0.3945], ["N", "2i", 0.2568, 0.4294, 0.8119], ["F", "2i", 0.1362, 0.3199, 0.1148]], "relaxed_in": "r²SCAN+rVV10", "starting_structure": "a measured one from the Crystallography Open Database"}, "values": {"r²SCAN_gap_without_the_coupling_eV": 3.24, "r²SCAN_gap_with_the_coupling_eV": 3.24, "valence_top_at": "Γ", "conduction_bottom_at": "near k = (0.04, 0.25, −0.04)", "valence_spin_splitting_meV": 0, "valence_spin_splitting_coefficient_α_eV_Å": 0, "conduction_spin_splitting_meV": 0, "conduction_spin_splitting_coefficient_α_eV_Å": 0}, "ground_state": {"method": "r²SCAN+rVV10", "program": "dft", "energy_above_hull_meV_per_atom": 223, "magnetic_order": "none"}, "notes_on_the_results": {"notes": ["Without the coupling, neither edge is a threefold level that lies clear of the other bands, so no split-off energy is given.", "The remaining notes are on the crystal's structure and ground state.", "Its volume ends 5% smaller than in the measured structure from which it began. The calculation leaves out thermal and zero-point expansion."]}, "run_times": {"this_property": ["r²SCAN single point, 2 runs (52 atoms): 13 s (24 k-points) and 26 s (96 k-points) on 16 vCPUs (Intel Xeon).", "r²SCAN single point with band energies, 2 runs (52 atoms, 24 k-points): 6 s (bands at 15 k-points) and 28 s (bands at 68 k-points) on 16 vCPUs.", "r²SCAN+SOC single point with band energies (52 atoms, 24 k-points, with a search for the band edges over many further k-points): 21 s on 16 vCPUs (Intel Xeon).", "Together these used 25 vCPU-minutes."]}}